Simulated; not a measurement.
{"formula": "Sc2PuS4", "space_group": "Cmcm", "property": "orbital make-up of the electronic states", "method": {"name": "r²SCAN, with Löwdin's projections of the states", "program": "our DFT code", "known_error": "In our tests on 61 crystals, our DFT code and VASP agreed within 0.05 eV on a centre and 1 point on a share nine times in ten, but another choice of orbitals often changes a share by 10 to 60% of itself, and typically moves a centre by 0.1 eV, or by 0.3 for an early metal's d and 0.7 for a metal's p."}, "notes": ["Our DFT code projects the states on free atoms' orbitals, made orthogonal by Löwdin's method, and our own script averages over energy, so counts and shares are approximate.", "A shell's centre is the mean energy of the middle 80% of its filled states, over all its element's atoms, and its marks are the means around their 10% and 90% points. Its count includes its share of the bonds, so a formally empty shell has one too.", "Energies are from the Fermi level, and states are counted down to −12 eV, or −17 for Sc 3d, Pu 6d and S 3p. A shell may have gaps between its marks, so its centre is a mean and needn't be a level. Weight in a distant band can pull a mark far out, and the centre too.", "In reality the 5f states of Pu are much changed by spin–orbit coupling and by correlation, which are left out, so their figures are only a rough guide.", "Densities of states are of both spins, and are converged to about 5%, except beside narrow peaks and in dips. Those at the Fermi level are averaged over about 0.1 eV, so beside a steep edge they take in its tail.", "The rest of the states lies in shells that aren't named, such as most elements' outer s, or in no orbital, as between the atoms. Most metals' empty p shells aren't projected on, so their neighbours' counts and shares take in part of that weight.", "The d shells of Sc and Pu are wide enough to take in part of the neighbours' states, so their weight in the filled states and at the Fermi level can be too high.", "The remaining notes are on the crystal's structure and ground state.", "A partly filled 5f shell has several states in r²SCAN, and a calculation can end in one that is up to 0.1 eV per atom above the lowest, with another gap and another ranking of the magnetic orders. In our tests, r²SCAN's volumes for metals with moments on plutonium ran from 6% too small to 10% too large.", "The ground state's moments on plutonium are the spins alone, without the orbital moments that spin–orbit coupling brings. The real moments on plutonium, and their order, may be quite different, and in many such metals they vanish.", "DFT can miss strong correlation in the 5f bands of plutonium, so the real states at the Fermi level may be quite different.", "r²SCAN can give a metal moments that are too large, or that the real one lacks, and can choose the wrong order."], "caution": "The crystal's structure or ground state is in some doubt; see the notes after the results.", "values": {"filled_shells": {"Sc 3d": {"electrons_per_atom": 1.7, "centre_eV": null, "lower_mark_eV": null, "upper_mark_eV": -0.9}, "Pu 6d": {"electrons_per_atom": 1.9, "centre_eV": null, "lower_mark_eV": null, "upper_mark_eV": -2.3}, "Pu 5f": {"electrons_per_atom": 5.5, "centre_eV": -0.77, "lower_mark_eV": -2.0, "upper_mark_eV": -0.1}, "S 3p": {"electrons_per_atom": 4.7, "centre_eV": -4.28, "lower_mark_eV": -5.8, "upper_mark_eV": -2.9}}, "states_at_the_fermi_level_per_eV_per_atom": 0.43, "mean_states_per_eV_per_atom_in_ranges_from_the_fermi_level": {"−1.5 to 0 eV": 0.57, "−0.3 to 0 eV": 0.78, "0 to 0.3 eV": 0.22, "0 to 1.5 eV": 0.77}, "shares_at_the_fermi_level_percent": {"Pu 5f": 77, "Sc 3d": 14, "Pu 6d": 4, "S 3p": 3, "the rest": 2}, "states_at_the_fermi_level_per_eV_per_atom_of_its_element": {"Sc 3d": 0.21, "Pu 6d": 0.12, "Pu 5f": 2.3, "S 3p": 0.024}}, "structure": {"cell": {"a": 3.748, "b": 12.258, "c": 12.649}, "sites": [["Sc", "8f", 0, 0.3681, 0.065], ["Pu", "4c", 0, 0.1167, 0.25], ["S", "4a", 0, 0, 0], ["S", "4c", 0, 0.4461, 0.25], ["S", "8f", 0, 0.2699, 0.6154]], "relaxed_in": "r²SCAN", "starting_structure": "a calculated one from the Alexandria database"}, "ground_state": {"method": "r²SCAN", "program": "our DFT code", "energy_above_hull_meV_per_atom": 2, "magnetic_order": "antiferromagnetic"}, "notes_on_the_results": {"notes": ["Part of Sc 3d lies far down, among the s bands, which pull its lower mark down to −10.2 eV, and can pull its centre too, which comes out at −4.27 eV, so neither is given as a value.", "Part of Pu 6d lies far down, among the s bands, which pull its lower mark down to −14.0 eV, and can pull its centre too, which comes out at −6.25 eV, so neither is given as a value.", "Within 1.5 eV of the Fermi level the density of states, per eV and atom and averaged over about 0.1 eV, is highest (1.22) at the upper end of that range. Unaveraged, it is under 0.002, as in a gap or a very light band, from about −2.01 to −1.36 eV.", "The remaining notes are on the crystal's structure and ground state.", "In its magnetic order, a distortion shifts atoms by up to 0.03 Å, which is averaged out in the structure that is given."]}, "run_times": {"this_property": ["Our DFT code, r²SCAN single point with density of states (28 atoms, 300 k-points, 972-point k-mesh for the density of states, spin-polarised): 5.1 min on 16 vCPUs (AMD EPYC)."]}}